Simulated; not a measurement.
{"formula": "FeMo2Se4", "space_group": "P-1", "property": "orbital make-up of the electronic states", "method": {"name": "r²SCAN, with Löwdin's projections of the states", "program": "our DFT code", "known_error": "In our tests on 61 crystals, our DFT code and VASP agreed within 0.05 eV on a centre and 1 point on a share nine times in ten, but another choice of orbitals often changes a share by 10 to 60% of itself, and typically moves a centre by 0.1 eV, or by 0.3 for an early metal's d and 0.7 for a metal's p."}, "notes": ["Our DFT code projects the states on free atoms' orbitals, made orthogonal by Löwdin's method, and our own script averages over energy, so counts and shares are approximate.", "A shell's centre is the mean energy of the middle 80% of its filled states, over all its element's atoms, and its marks are the means around their 10% and 90% points. Its count includes its share of the bonds, so a formally empty shell has one too.", "Energies are from the valence-band top, and states are counted down to −12 eV, or −17 for Mo 4d and Se 4p. A shell may have gaps between its marks, so its centre is a mean and needn't be a level. Weight in a distant band can pull a mark far out, and the centre too.", "The shares of the highest filled and the lowest empty state are means over any states that are degenerate with them. Those within 0.3 eV can differ, since a flatter band nearby can outweigh that state.", "The rest of the states lies in shells that aren't named, such as most elements' outer s, or in no orbital, as between the atoms. Most metals' empty p shells aren't projected on, so their neighbours' counts and shares take in part of that weight.", "These states are calculated without spin–orbit coupling, which would split Se 4p.", "The remaining notes are on the crystal's structure and ground state.", "r²SCAN puts the magnetic metals Cr, Fe and Co too low in energy beside many of their compounds, so this crystal's energy above the hull may be too high."], "caution": "The crystal's structure or ground state is in some doubt; see the notes after the results.", "values": {"filled_shells": {"Fe 3d": {"electrons_per_atom": 6.8, "centre_eV": -1.87, "lower_mark_eV": -4.3, "upper_mark_eV": -0.7}, "Mo 4d": {"electrons_per_atom": 5.2, "centre_eV": -2.92, "lower_mark_eV": -6.7, "upper_mark_eV": -0.8}, "Se 4p": {"electrons_per_atom": 4.3, "centre_eV": -3.4, "lower_mark_eV": -5.6, "upper_mark_eV": -1.1}}, "shares_within_0.3_eV_of_the_valence_band_top_percent": {"Se 4p": 39, "Mo 4d": 37, "Fe 3d": 21, "the rest": 3}, "shares_within_0.3_eV_of_the_conduction_band_bottom_percent": {"Fe 3d": 47, "Mo 4d": 30, "Se 4p": 18, "the rest": 5}, "shares_of_the_highest_filled_state_percent": {"Se 4p": 66, "Mo 4d": 26, "Fe 3d": 6, "the rest": 2}, "shares_of_the_lowest_empty_state_percent": {"Fe 3d": 61, "Mo 4d": 27, "Se 4p": 6, "the rest": 5}}, "structure": {"cell": {"a": 6.612, "b": 6.618, "c": 6.714, "alpha": 92.64, "beta": 93.74, "gamma": 94.28}, "sites": [["Fe", "2i", 0.0538, 0.4078, 0.2408], ["Mo", "2i", 0.0839, 0.7631, 0.446], ["Mo", "2i", 0.2631, 0.463, 0.5926], ["Se", "2i", 0.1115, 0.3042, 0.8905], ["Se", "2i", 0.2313, 0.1348, 0.3735], ["Se", "2i", 0.2626, 0.7933, 0.7885], ["Se", "2i", 0.3679, 0.6172, 0.2646]], "relaxed_in": "r²SCAN", "starting_structure": "a guess, made by putting other elements into another crystal's structure, and relaxing or resizing it with learned potentials"}, "ground_state": {"method": "r²SCAN", "program": "our DFT code", "energy_above_hull_meV_per_atom": 106, "magnetic_order": "none"}, "notes_on_the_results": {"notes": ["The remaining notes are on the crystal's structure and ground state.", "In r²SCAN, a gap as narrow as this crystal's is often half the real one, or less."]}, "run_times": {"this_property": ["Our DFT code, r²SCAN single point with density of states (14 atoms, 5×5×5 k-mesh, 9×9×9 k-mesh for the density of states): 74 s on 16 vCPUs (AMD EPYC)."]}}